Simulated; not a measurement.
{"formula": "Na3CrV2Se6", "space_group": "C2/m", "property": "effective masses", "method": {"name": "r²SCAN without spin–orbit coupling or phonons, as the bare bands' conductivity masses, averaged over each edge's carriers at 300 K", "program": "The DFT code and BoltzTraP2 26.3.1", "known_error": "Our tests don't cover masses that fail their checks, or that are from a gap under 0.1 eV."}, "notes": ["Carrier masses, by BoltzTraP2 on the DFT code's bands in r²SCAN without spin–orbit coupling, whose gap is 0.07 eV. They are averaged over the carriers in all of a band edge's valleys at 300 K, with one relaxation time. Below, k is in the reciprocal axes of the conventional cell. The figures in these notes are only a guide, and aren't given as values.", "Values are capped at 50 mₑ. A heavier mass is only rough, and the interpolation's noise can make it far too light.", "The remaining notes are on the crystal's structure and ground state.", "r²SCAN can choose the wrong magnetic order, or give one to a crystal that really has none."], "caution": "Some of these results are doubtful; see the notes after them.", "values": {"electron_mass_mₑ": null, "hole_mass_mₑ": null}, "structure": {"cell": {"a": 6.539, "b": 11.224, "c": 7.171, "beta": 107.68}, "sites": [["Na", "2a", 0, 0, 0], ["Na", "4g", 0, 0.3306, 0], ["Cr", "2d", 0, 0.5, 0.5], ["V", "4h", 0, 0.1624, 0.5], ["Se", "4i", 0.2412, 0, 0.7088], ["Se", "8j", 0.2317, 0.334, 0.7052]], "relaxed_in": "r²SCAN", "starting_structure": "a calculated one from the Alexandria database"}, "ground_state": {"method": "r²SCAN", "program": "dft", "energy_above_hull_meV_per_atom": 3, "magnetic_order": "ferromagnetic", "kind_of_order_is_decided_in_this_method": false}, "notes_on_the_results": {"notes": ["Electrons, whose edge lies at Γ: 0.31 mₑ along a, 0.70 along b and over 130 normal to the ab plane, with a harmonic mean of 0.64. Their density-of-states mass, that of one band with both spins which would hold as many carriers as all their valleys do, is 1.05 mₑ. At the edge's own wavevector, the next band of its spin lies 0.60 eV higher. Among the states within 0.1 eV of the edge, that vertical distance falls to about 0.43 eV. The other spin's edge lies about 1.11 eV higher.", "Holes, whose edge lies at the zone-boundary point k = (0, 1, 0): 1.02 mₑ at 13° from a, 1.57 along b and 3.06 at 13° from the normal to the ab plane, with a harmonic mean of 1.54. Their density-of-states mass, that of one band with both spins which would hold as many carriers as all their valleys do, is 2.64 mₑ. At the edge's own wavevector, the next band of its spin lies 0.34 eV lower. Among the states within 0.1 eV of the edge, that vertical distance falls to about 0.14 eV. The other spin's edge lies about 0.30 eV lower.", "With a gap under 0.1 eV the masses are unsure, since a slight error in the levels could close it, or change a light mass greatly.", "The remaining notes are on the crystal's structure and ground state.", "The magnetic order is undecided, since the lowest states are too close to rank with confidence.", "Calculated moments can open a gap as narrow as this crystal's in one that is really a metal, as r²SCAN's do in TaSe₂, though a real gap may also be wider."]}, "run_times": {"this_property": ["r²SCAN single point with band energies, 6 runs (12 atoms, 8×8×8 k-mesh, spin-polarised): from 84 s (bands at 289 k-points) to 2.7 min (bands at 151 k-points) on 16 vCPUs (Intel Xeon), summing to 11 min.", "BoltzTraP2, band interpolation and Boltzmann transport (12 atoms, 8 bands, 729 irreducible k-points): 26 s on 4 vCPUs (Intel Xeon).", "Together these used 2.9 vCPU-hours."]}}